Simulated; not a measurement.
{"material": "amorphous Al₇₆Ta₂₄ oxide", "nominal_atomic_percent": {"Al": 27.74, "O": 63.5, "Ta": 8.76}, "how_its_cells_were_made": "The learned potential PET-MAD-S 1.6 cooled 6 melts of about 99 atoms (starting temperature 3700 to 4200 K) at 82 to 93 K/ps, with its pressure corrected to DFT's, to 45% of their starting temperature, and then to 300 K in a few ps. VASP, in r²SCAN+rVV10 without spin, then relaxed each glass's atoms and volume at 0 K. Springs kept the hot anions from pairing. So fast a quench leaves more disorder than a real glass has, and the composition may really crystallise or unmix.", "cell": "Number 2 of 6. One cell's values scatter about the glass's.", "atoms_in_the_cell": {"Al": 28, "O": 62, "Ta": 8}, "structure": {"method": "A learned potential's quench, last relaxed in r²SCAN+rVV10 by our DFT code.", "cubic_cell_side_angstrom": 10.402, "positions_angstrom": {"Al": [[8.58, 5.65, 9.8], [8.27, 8.22, 8.84], [0.19, 6.32, 7.6], [1.11, 0.2, 1.17], [9.88, 0.01, 4.75], [10.02, 5.23, 2.35], [6.6, 2.64, 5.82], [7.6, 0.57, 8.33], [6.31, 1.5, 0.78], [6.09, 9.19, 1.5], [10.14, 3.1, 0.7], [1.51, 8.04, 1.39], [7.75, 7.92, 4.73], [4.75, 7.02, 0.99], [8.98, 8.06, 1.7], [7.76, 5.59, 7.07], [3.46, 0.55, 1.96], [6.9, 0.04, 5.28], [4.87, 3.15, 2.78], [5.12, 5.51, 5.88], [0.22, 9.37, 8.63], [6.79, 5.61, 3.06], [3.41, 1.71, 4.87], [2.72, 5.06, 1.59], [8.95, 0.48, 1.81], [4.19, 2.44, 7.6], [1.55, 3.05, 2.94], [4.91, 7.85, 4.13]], "O": [[3.44, 4.43, 0.08], [5.19, 0.27, 1.43], [6.12, 8.9, 4.85], [4.87, 6.18, 9.64], [1.75, 9.01, 7.48], [7.74, 1.91, 1.73], [7.29, 4.46, 9.86], [1.07, 6.46, 6.07], [1.01, 0.68, 8.49], [9.88, 7.84, 8.06], [6.81, 1.02, 6.75], [3.86, 8.67, 9.01], [2.97, 0.08, 5.35], [8.42, 4.86, 3.11], [1.38, 3.99, 1.08], [9.22, 5.28, 8.09], [5.13, 3.43, 8.62], [0.13, 6.96, 1.93], [9.29, 1.05, 3.49], [6.64, 1.13, 9.6], [1.85, 1.43, 2.34], [3.36, 4.03, 2.81], [0.52, 3.87, 6.58], [1.11, 5.02, 3.53], [1.21, 9.09, 10.16], [8.81, 1.97, 7.99], [2.9, 6.78, 1.3], [1.46, 5.78, 8.74], [5.66, 6.26, 4.35], [0.11, 1.01, 6.02], [2.44, 9.44, 1.99], [10.19, 9.46, 1.85], [6.31, 3.81, 3.53], [7.77, 9.56, 1.64], [9.47, 4.78, 0.66], [10.09, 3.24, 2.62], [4.2, 1.59, 3.31], [5.02, 8.14, 2.43], [8.44, 9.52, 5.19], [6.77, 9.1, 8.13], [6.45, 4.46, 6.47], [10.13, 1.31, 0.72], [3.47, 4.93, 5.78], [2.03, 2.81, 4.69], [2.83, 0.77, 0.18], [8.95, 9.9, 8.94], [0.32, 3.16, 9.37], [8.35, 3.11, 5.34], [7.85, 7.34, 3.02], [7.27, 6.68, 8.47], [5.68, 5.6, 1.6], [3.96, 0.77, 7.95], [6.78, 1.49, 4.3], [5.33, 2.94, 1.08], [8.16, 6.67, 5.8], [5.88, 8.15, 0.13], [4.68, 2.46, 5.91], [2.57, 3.06, 7.96], [0.61, 9.08, 4.57], [5.03, 6.92, 6.93], [3.31, 7.75, 4.77], [8.64, 7.37, 0.04]], "Ta": [[1.94, 4.14, 9.36], [0.1, 2.15, 7.49], [8.23, 2.85, 3.52], [2.09, 8.88, 5.6], [2.8, 10.22, 8.96], [5.47, 7.75, 8.54], [5.51, 4.4, 10.14], [1.68, 4.77, 5.36]]}}, "density": {"method": "The volume that VASP's r²SCAN+rVV10 gave after the learned potential's quench.", "known_error": "It was 4% from the measured density (root mean square) in 45 oxide glasses and dense films.", "g_per_cm3": 4.71}, "thermal_conductivity": {"method": "Calculated by the harmonic theory of Allen and Feldman, in r²SCAN+rVV10 without spin, by our plane-wave PAW DFT code. That relaxed the cell's atoms again at its volume, to 0.003 eV/Å, and found its force constants by perturbation theory, at 500 eV and Γ. They were interpolated to 4×4×4 wavevectors, with the long-ranged forces of the Born charges. A mode's diffusivity sums its couplings to the others by the heat flux, and we gave that sum's delta function a Gaussian's standard deviation of 1.4 meV, which is four spacings of the lower half of the modes. The modes have Bose–Einstein statistics, and the structure is frozen at every temperature. Anharmonicity, the long free paths of sound waves, any electrons' heat and a film's interfaces are left out.", "known_error": "It usually reads low, and it failed its check on films. For about 55 bulk oxide glasses at room temperature, it gave a median 0.8 of the measured value, and 0.65 to 1.1 for eight in ten. About a quarter of those were measured as diffusivities, which we multiplied by our own heat capacities. For 19 oxide and nitride films the median was 0.8 too, but that range was 0.5 to 1.6, and it predicted the changes between one laboratory's films no better than assuming none. In–Zn and In–Ga–Zn oxides read 0.45 to 0.75, and no oxide of Hf or Zr could be checked. Other temperatures are nearly unchecked, and the cold values can be much lower still, as Si₃N₄'s was at 100 K.", "at_300_k_w_per_m_k": 1.06, "along_x_y_and_z_at_300_k_w_per_m_k": [1.14, 1.21, 0.816], "by_temperature_w_per_m_k": {"100 K": 0.418, "150 K": 0.648, "200 K": 0.826, "250 K": 0.958, "300 K": 1.06, "400 K": 1.19, "500 K": 1.26, "600 K": 1.31}}, "dielectric_response": {"method": "Perturbation theory in r²SCAN+rVV10 by our DFT code, on a shifted 2×2×2 mesh, with the ions' part from the harmonic modes at Γ. One soft mode can dominate that part in a cell.", "known_error": "These weren't themselves checked against measurements. In 356 oxide cells both constants were a median 2% above those of a method in VASP, whose static constant erred by about 25% against measured oxides. That one was 1.6 to 1.8 times too high for five of nine films with much La or Zr, and only 0.4 to 0.6 of the four highest measured constants, those of Nb₂O₅, SrTa₂O₆, LaLuO₃ and a bismuth borate.", "electronic_dielectric_constant": 3.21, "static_dielectric_constant": 10.4, "mean_born_charges_e": {"Al": 2.93, "O": -1.98, "Ta": 5.12}}, "run_times": ["r²SCAN+rVV10 relaxation, perturbation theory with a field and Allen–Feldman sums in our DFT code (98 atoms): 399 s on 16 vCPUs (AMD EPYC)."]}